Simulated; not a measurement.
{"title": "Diffusion of Ru through ScAl, by Sc vacancies", "series": ["Guests in ScAl, on the Sc site", "Ru in intermetallic compounds, on a host atom's site"], "method": "Plane-wave PAW DFT in our DFT code, in a neutral periodic cell of the ideal crystal, of fixed size, at 0 K, with no zero-point energy or spin–orbit coupling. The learned potential PET-OMat-S 1.0 proposed starting structures, and gives none of the values. r²SCAN relaxed them with quicker settings: a 2×2×2 k-mesh, a smearing of 0.2 eV, coarser grids, larger cores for a host's late metals, and plane waves that fade out around 390 eV. r²SCAN's energies are single points at those structures, on a 5×5×5 mesh (interpolated from a coarser one) with that cutoff at 450 eV and a search for lower electronic and magnetic states, and are extrapolated from a smearing of 0.1 eV to none. PBEsol, RPBE and optB86b-vdW gave single points on the coarse mesh, with spin only where r²SCAN has moments and with those structures stretched to each one's own lattice, and take r²SCAN's correction for the mesh.", "search": "The potential found 8 forms and tried 70 paths between them. r²SCAN then made 9 relaxations, screened the saddles that could matter by single points, and made 6 climbing-image elastic bands, from bent starts. No saddle's vibrations were calculated. The search allows one vacancy, within 6.1 Å of the guest, and at most one host atom on a wrong site, so it leaves out clusters of vacancies. This is diffusion through the perfect lattice, while in a real film grain boundaries are often much faster.", "definitions": "The migration barrier is the highest saddle of the lowest path found on which the guest can travel without end, over the defect's lowest form. The pair has to travel as a whole, so the vacancy must also get round the guest, or leave it and come back. A binding energy is positive where the two attract. The activation energies are the highest saddle over the lone guest on its site, with and without the cost of making the vacancy, and hold at low temperature while few guests are paired. But where a vacancy costs less than the binding energy, most guests on these sites are paired in equilibrium, so the one with equilibrium vacancies counts from the pair, and equals the migration barrier. Clusters aren't allowed for. A guest that prefers another sort of site has to pay that difference too. A removed host atom goes to a reservoir at either of two limits. Each is where the host meets that pure element (hexagonal close-packed Sc; face-centred cubic Al) or, if that comes first, where the other element's vacancies cost nothing. Each method has its own limits, which are named as in r²SCAN. These are outer bounds, which ignore antisites, the host's other compounds and any that the guest would form. A relaxation volume is by how much the defect would swell a free crystal, and directions are on the conventional cell's three axes.", "known_errors": "Against measurements, the main method's activation energies with equilibrium vacancies, taken at a pure element's chemical potential or midway between the two and not at these records' narrower limits, were 51% off on average (2.25 eV, and at worst 101% too high, for Mo in MoSi₂) for 10 cases in TiC, ZrC, NbC, NiAl, MoSi₂, TiSi₂, CoSi₂ and TiN, and 9 were too high. That misses our mark for the values. The other functionals erred alike. The cell's size and the search's limits explain a part. The rest, which wasn't tested, is probably that real samples are off stoichiometry, and diffuse by clusters of defects or along boundaries. So diffusion in a real film may be many decades faster. The barrier wasn't checked apart from the other terms. In tests, a final mesh 1.6 times as dense moved 9 barriers by 0.01 eV on average (0.4% of their size, and 0.03 eV at most), and 21 vacancies' formation energies by 0.03 eV on average (1.4% of their size, and 0.13 eV at most). Cells of twice the size moved 14 barriers by 0.09 eV on average (3.0% of their size, and 0.39 eV at most), and 12 vacancies' formation energies by 0.07 eV on average (2.3% of their size, and 0.29 eV at most). VASP in our DFT code's place moved 7 barriers by 0.01 eV on average (0.3% of their size, and 0.02 eV at most), and 4 vacancies' formation energies by 0.01 eV on average (0.3% of their size, and 0.02 eV at most). The search can miss a lower path or form. Of 53 routes that a test searched again, twice as hard and with other potentials, 4 ended with a saddle or a resting form over 0.1 eV lower, and 2 with one that much higher, by up to 23% of the barrier. Binding energies are less sure in proportion. The denser mesh moved 7 of them by 0.03 eV on average (9% of their size, and 0.06 eV at most), and the larger cells moved 10 by 0.04 eV (10%, and 0.14 eV at most).", "doubts": ["Some of these results are doubtful; see the notes after them."], "host": {"name": "ScAl", "structure": "CsCl type", "space_group": "Pm-3m (221)", "r²SCAN lattice constants, Å": [3.371, 3.371, 3.371], "r²SCAN bulk modulus, GPa": 81, "supercell": "108 sites, at least 14.3 Å from their images", "formation energy, eV per atom": {"r²SCAN": -0.49, "PBEsol": -0.47, "RPBE": -0.43, "optB86b-vdW": -0.48}, "r²SCAN mean Bader charges, e": {"Sc": 1.28, "Al": -1.28}, "r²SCAN chemical potentials, in eV from the pure elements'": {"Sc-rich": {"Sc": 0.0, "Al": -0.98}, "Al-rich": {"Sc": -0.98, "Al": 0.0}}}, "values": {"migration barrier, eV": {"r²SCAN": 1.57, "PBEsol": 1.57, "RPBE": 1.28, "optB86b-vdW": 1.48}, "vacancy's formation energy, eV": {"against pure Sc": {"r²SCAN": 1.25, "PBEsol": 1.28, "RPBE": 1.04, "optB86b-vdW": 1.15}, "Sc-rich": {"r²SCAN": 1.25, "PBEsol": 1.28, "RPBE": 1.04, "optB86b-vdW": 1.15}, "Al-rich": {"r²SCAN": 0.26, "PBEsol": 0.35, "RPBE": 0.17, "optB86b-vdW": 0.2}}, "activation energy with equilibrium vacancies, eV": {"Sc-rich": {"r²SCAN": 2.58, "PBEsol": 2.62, "RPBE": 2.14, "optB86b-vdW": 2.37}, "Al-rich": {"r²SCAN": 1.59, "PBEsol": 1.69, "RPBE": 1.28, "optB86b-vdW": 1.48}}, "binding energy of the lowest pair, eV": {"r²SCAN": 0.24, "PBEsol": 0.23, "RPBE": 0.18, "optB86b-vdW": 0.26}, "activation energy at a fixed concentration of vacancies, eV": {"r²SCAN": 1.33, "PBEsol": 1.34, "RPBE": 1.1, "optB86b-vdW": 1.22}, "r²SCAN binding energy of a pair 5.84 Å apart, partly with the quicker settings, eV": -0.24, "the path's highest hop that moves the guest": {"in which": "the guest moves 2.67 Å and an atom of Al moves 2.62 Å", "its top over the lowest pair, eV": {"r²SCAN": 1.39, "PBEsol": 1.41, "RPBE": 1.12, "optB86b-vdW": 1.29}}, "directions": "That barrier is for travel in all three dimensions.", "agreement": "r²SCAN, PBEsol, RPBE and optB86b-vdW put the migration barrier from 1.28 to 1.57 eV, a spread of 18% of r²SCAN's value."}, "rates": {"about": "Each is log₁₀ of a rate in s⁻¹, as ν exp(−E/kT) with that functional's energy. ν is 2.9 THz, the frequency in a sine-shaped well of the limiting hop's r²SCAN height, length and mass. That leaves out the entropy and the number of equivalent hops, which can add two or more decades, and an error of 0.1 eV is 0.75 decades at 400 °C.", "one pair's passages over the highest saddle": {"100 °C": {"r²SCAN": -8.7, "PBEsol": -8.7, "RPBE": -4.8, "optB86b-vdW": -7.5}, "400 °C": {"r²SCAN": 0.7, "PBEsol": 0.7, "RPBE": 2.9, "optB86b-vdW": 1.4}, "800 °C": {"r²SCAN": 5.1, "PBEsol": 5.1, "RPBE": 6.5, "optB86b-vdW": 5.5}}}, "the lowest form, in r²SCAN": {"form": "The guest is on a site of Al, 0.08 Å from its centre. Empty or shared site: Sc (2.8 Å from the guest). An atom of Al (2.7 Å from the guest) stands on a site of Sc.", "guest's nearest atoms' distances, Å": {"Al": [2.72, 2.95, 2.95, 2.96, 3.39, 3.42, 3.42], "Sc": [2.81, 2.81, 2.85, 2.9, 2.92, 2.92]}, "guest's Bader charge, e": -2.17, "guest's Bader volume, Å³": 28.7, "guest's moment, μB": 0.0, "relaxation volume, Å³": -23.5, "atoms around the guest (x y z from it, Å)": "Al -1.53 -1.53 1.65; Sc 1.59 -1.65 1.62; Sc -1.65 1.59 1.62; Sc 1.64 1.64 -1.65; Sc 1.66 1.66 1.71; Sc 1.83 -1.60 -1.61; Sc -1.60 1.83 -1.61; Al -2.92 -0.28 -0.27; Al -0.28 -2.92 -0.27; Al -0.26 -0.26 -2.94; Al -0.04 -0.04 3.39; Al 3.42 0.07 0.08; Al 0.07 3.42 0.08"}, "the highest saddle, in r²SCAN": {"on a hop in which": "an atom of Sc moves 3.64 Å", "that atom's nearest atoms' distances, Å": {"Al": [2.71, 2.72, 2.76, 2.79]}, "guest's nearest atoms' distances, Å": {"Al": [2.58, 2.58, 2.59, 2.62, 2.65, 2.84, 2.84, 2.9], "Sc": [2.65]}, "guest's Bader charge, e": -2.88, "guest's Bader volume, Å³": 29.2, "guest's moment, μB": 0.0, "relaxation volume, Å³": -9.6, "atoms around the guest (x y z from it, Å)": "Al -1.75 1.00 1.61; Al 1.20 -1.96 1.19; Al 1.61 1.00 -1.76; Al -1.66 1.13 -1.68; Sc 0.05 2.65 0.05; Al 1.81 0.73 1.80; Al -1.54 -2.01 1.29; Al 1.30 -2.00 -1.55; Al -1.48 -2.01 -1.49; Sc -0.14 -0.68 3.38; Sc 3.39 -0.68 -0.14"}, "path": {"about": "Energies here are r²SCAN's with the quicker settings, over form A, which is the lowest with the final ones. These hops can be repeated without end, and each round advances the guest by 2.38 Å along [0 1 -1] on average.", "forms": {"A": {"energy, eV": 0.0, "form": "The guest is on a site of Al, 0.08 Å from its centre. Empty or shared site: Sc (2.8 Å from the guest). An atom of Al (2.7 Å from the guest) stands on a site of Sc."}, "B": {"energy, eV": 0.28, "form": "The guest is on a site of Al, 0.05 Å from its centre. Empty or shared site: Sc (2.9 Å from the guest). An atom of Al (2.6 Å from the guest) stands on a site of Sc."}, "C": {"energy, eV": 0.31, "form": "The guest is on a site of Al, 0.03 Å from its centre. Empty or shared site: Sc (2.9 Å from the guest). An atom of Al (2.7 Å from the guest) stands on a site of Sc."}, "D": {"energy, eV": 0.48, "form": "The guest is on a site of Sc, 0.28 Å from its centre. Empty site: Sc (5.6 Å from the guest)."}, "E": {"energy, eV": 0.43, "form": "The guest is on a site of Sc, 0.56 Å from its centre. Empty site: Sc (4.2 Å from the guest)."}}, "hops": [{"from": "A", "to": "B", "in which": "an atom of Sc moves 3.54 Å", "top, eV": 0.96}, {"from": "B", "to": "C", "in which": "an atom of Sc moves 3.57 Å", "top, eV": 1.01}, {"from": "C", "to": "D", "in which": "the guest moves 2.67 Å and an atom of Al moves 2.62 Å", "top, eV": 1.32}, {"from": "D", "to": "E", "in which": "an atom of Sc moves 3.64 Å", "top, eV": 1.48}, {"from": "E", "to": "D", "in which": "an atom of Sc moves 3.64 Å", "top, eV": 1.48}, {"from": "D", "to": "C", "in which": "the guest moves 2.67 Å and an atom of Al moves 2.62 Å", "top, eV": 1.32}, {"from": "C", "to": "B", "in which": "an atom of Sc moves 3.57 Å", "top, eV": 1.01}, {"from": "B", "to": "B", "in which": "an atom of Al moves 2.11 Å and an atom of Al moves 2.11 Å", "top, eV": 0.49}, {"from": "B", "to": "A", "in which": "an atom of Sc moves 3.54 Å", "top, eV": 0.96}]}, "notes_on_the_results": {"doubts": ["With the highest saddle the whole cell distorts (its far half by 0.15 Å), so that energy may depend much on the cell's size.", "In r²SCAN the guest and a vacancy on the Sc sites still repel by 0.24 eV when 5.84 Å apart. If that comes from the cell's size, that site's solution, binding and activation energies are off by up to as much.", "A host atom's hop limits the path, and atoms can take wrong sites well under its top. Cycles with two host atoms on wrong sites weren't tried, so the barrier is an upper bound.", "The host's atoms are arranged otherwise in the lowest pair than round the lone vacancy. The other methods take r²SCAN's choice for each, which may itself make their binding energies differ."]}, "run_times": ["r²SCAN relaxation of the perfect supercell, in our DFT code (108 atoms): 83 s on 16 vCPUs (AMD EPYC).", "r²SCAN single points at the full cutoff, on the fine mesh with a search for lower electronic states, and on the coarse mesh, in our DFT code, 8 runs (107 to 108 atoms): 31 to 45 s each on one H100.", "single points in PBEsol, RPBE, optB86b-vdW, in our DFT code, 4 runs (107 to 108 atoms): 9 to 45 s each on one H100.", "relaxations of a reference crystal or molecule in each functional, in our DFT code, 8 runs (1 to 2 atoms): 5 to 20 s each on 8 vCPUs (AMD EPYC).", "a search for forms and paths with the learned potential PET-OMat-S 1.0, which only proposes structures (107 atoms): 388 s on 8 vCPUs (Intel Xeon).", "a stretch of the search for the lowest path, which is many r²SCAN relaxations and elastic bands, in our DFT code (107 atoms): 180 s on one H100.", "a search for single sites' forms with the learned potential PET-OMat-S 1.0, which only proposes structures, 2 runs (107 to 108 atoms): 50 to 115 s each on 4 vCPUs (Intel Xeon).", "r²SCAN relaxations of one site, in our DFT code, 2 runs (107 to 108 atoms): 159 to 176 s each on 8 vCPUs (AMD EPYC)."]}